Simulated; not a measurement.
{"formula": "CoRh2Pt8", "space_group": "C2/m", "property": "magnetocrystalline anisotropy and orbital moments", "method": {"name": "r²SCAN with spin–orbit coupling, in the projected form, by second variation, summed by tetrahedra, without the spins' canting", "program": "dft", "known_error": "On 20 ferromagnetic metals in our tests, given their measured structures and orders, it had the measured easy direction for 16 and the anisotropy constant within a factor of two for 10, but another order can reverse its sign. r²SCAN has no unique form for spins that can tilt. On 60 random magnets with small cells, in the DFT code but with smearing, older PAW data and coarser k-meshes, the spin–orbit part in its multicollinear form, which we trust less, differed from the projected form's by a median of 21%, and had the other sign for 6."}, "notes": ["The anisotropy field is 2K/M, the magnetic hardness is √(K/μ₀M²), and the bound on the energy product is for a coercivity as large as that field.", "With so heavy an element, second variation can be a third off a self-consistent result.", "The anisotropy is for 0 K, and includes the dipolar energy. We haven't tested the orbital moments against measurements.", "An element's sites are numbered as they come in the structure.", "The remaining notes are on the crystal's structure and ground state.", "r²SCAN puts the magnetic metals Cr, Fe and Co too low in energy beside many of their compounds, so one that has been made can seem unstable, most of all where that element is among its competing phases.", "The magnetic orders were compared without spin–orbit coupling, which is strong on Rh, and can change which is lowest.", "r²SCAN can give a metal moments that are too large, or that the real one lacks, and can choose the wrong order."], "structure": {"cell": {"a": 14.047, "b": 3.887, "c": 6.168, "beta": 105.35}, "sites": [["Co", "2a", 0, 0, 0], ["Rh", "4i", 0.2755, 0, 0.3688], ["Pt", "4i", 0.0918, 0, 0.4453], ["Pt", "4i", 0.181, 0, 0.9134], ["Pt", "4i", 0.3653, 0, 0.8189], ["Pt", "4i", 0.4542, 0, 0.2691]], "relaxed_in": "r²SCAN", "starting_structure": "a calculated one from the Alexandria database"}, "values": {"anisotropy_constant_MJ_per_m3": 1.55, "anisotropy_energy_meV_per_magnetic_atom": 1.6, "easy_axis": "[0.26 0 1]", "hard_axis": "[1 0 −0.86]", "direction_is_clear_of_the_k_point_error": true, "anisotropy_field_T": 8.3, "magnetic_hardness_parameter": 2.97, "bound_on_the_energy_product_kJ_per_m3": 44, "spin_magnetisation_T": 0.47, "orbital_moments_μB": {"spins along [0.26 0 1]": {"Co": 0.054, "Rh": 0.024, "Pt1": 0.079, "Pt2": 0.069, "Pt3": 0.074, "Pt4": 0.069}, "spins along b": {"Co": 0.051, "Rh": 0.03, "Pt1": 0.078, "Pt2": 0.066, "Pt3": 0.071, "Pt4": 0.055}}}, "ground_state": {"method": "r²SCAN", "program": "dft", "energy_above_hull_meV_per_atom": 7, "magnetic_order": "ferromagnetic"}, "notes_on_the_results": {"notes": ["Spin–orbit coupling is added to the collinear state by second variation. In r²SCAN the spin moments within atomic spheres are Co 2.33, Rh 0.85, Pt1 0.38, Pt2 0.31, Pt3 0.37, Pt4 0.31 μB. The magnetic atoms are taken to be those of Co.", "The easiest direction is [0.26 0 1]. Spins along b cost 1.57 meV per magnetic atom more, and along [1 0 −0.86], the hardest, 2.89. The barrier between the first two is K = 1.55 MJ/m³, to within about 0.15 from the k-points and how they are summed.", "In meV per magnetic atom, the energy along b less that along [0.26 0 1] is made of +1.52 from spin–orbit coupling in second variation with smearing, +0.06 from removing the smearing and +0.00 from the dipolar fields between the atoms (without a sample's shape). Half the change in each element's spin–orbit energy is Co −0.14, Rh −0.41, Pt +1.28. That splits what two elements cause together equally between them, and would add up to the first part if second order were exact. Here the shares add up to +0.72, which is far from it, so they are at best a rough guide to which element causes the anisotropy.", "Orbital moments are means over a site's atoms, projected on orthogonalised (Löwdin) atomic orbitals, in second variation, and positive where parallel to the atom's spin.", "The dipolar part is summed over the spin density of the run without spin–orbit coupling. It leaves out each atom's field on itself, taking an atom to be all the points that lie nearest to it.", "In its projected form, r²SCAN sees the spin density only along the direction that is being tested, so a tilt of the spins away from that direction has no exchange field. Symmetry lets the spins cant when they lie along some of these directions. The projected form leaves out the energy of that canting, which can exceed the whole anisotropy, and reverse its sign.", "By the DFT code's own check, second variation's spin–orbit part may be off even in sign, through terms of higher order in the coupling or too coarse a k-mesh.", "The finest k-mesh has 7,290 points. The directions' energies are summed on it by tetrahedra, which have no smearing but converge more slowly with the k-mesh. The density, the spin and orbital moments and the elements' shares have a Gaussian smearing of 0.1 eV. The PAW data and the cutoff, of 627 eV, are the defaults of the DFT code."]}, "run_times": {"this_property": ["r²SCAN single point (11 atoms, 270 k-points, spin-polarised): 2.0 min on 8 vCPUs (Intel Xeon).", "NumPy and SciPy, dipolar sum over the spin density: 15 s on 8 vCPUs (Intel Xeon).", "r²SCAN single point with force-theorem magnetic anisotropy, continued from the converged state, 2 runs (11 atoms, 270 k-points, spin-polarised): 15 min (2,160-point k-mesh for the non-self-consistent bands) and 38 min (7,290-point k-mesh for the non-self-consistent bands) on 8 vCPUs (Intel Xeon).", "Together these used 7.3 vCPU-hours."]}}